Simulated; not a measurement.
{"series": "Loss of Cl from GeClₙ(OH)₄₋ₙ as a radical, in the gas", "what_changes": "the number of Cl ligands, n", "about": "These values are gathered from the members' own records, and the series may have further members that aren't given here. A pair of members is compared in the methods that have both. The methods disagree on it if two put it in opposite orders, each by more than any stated margin, and it's otherwise too close to tell if one is within that margin. Signs are counted likewise. A percentage is null where the mean size is within the margin. Agreement between methods doesn't show that they're right.", "quantities": [{"quantity": "the reaction's enthalpy at 298 K, in kJ/mol", "methods_and_checks": ["Single points, in Gaussian bases, on PBE0-D3(BJ) structures, with shared vibrational and spin–orbit terms. CCSD(T) is in a triple-zeta basis, with MP2's correction to quadruple zeta. A member may never have been made. The check that follows covers only the members that are marked as within it. On 36 measured main-group bond enthalpies (nearly all to H, halogens or alkyls, and none of them to Ga or In), ωB97M-V is off by a mean of 10 kJ/mol (3.1%), and passes the marks that were set beforehand."], "members": [{"member": "GeCl(OH)3", "note": "It's within the check.", "ωB97M-V": 400.1, "PBE0-D3(BJ)": 396.9, "r²SCAN-D4": 393.4, "ωB97M(2)": 404.6, "CCSD(T)": 405.2}, {"member": "GeCl2(OH)2", "note": "It's within the check.", "ωB97M-V": 386.3, "PBE0-D3(BJ)": 382.4, "r²SCAN-D4": 378.7, "ωB97M(2)": 391.9, "CCSD(T)": 391.1}, {"member": "GeCl3(OH)", "note": "It's within the check.", "ωB97M-V": 376.1, "PBE0-D3(BJ)": 371.7, "r²SCAN-D4": 368.4, "ωB97M(2)": 382.7, "CCSD(T)": 380.8}, {"member": "GeCl4", "note": "It's within the check.", "ωB97M-V": 367.5, "PBE0-D3(BJ)": 362.4, "r²SCAN-D4": 359.3, "ωB97M(2)": 374.8, "CCSD(T)": 371.3}], "agreement": {"margin": 4.0, "all methods": {"on_each_member's_sign": {"agree": 4, "disagree": 0}, "on_each_pair's_order": {"agree": 6, "disagree": 0}}, "PBE0-D3(BJ) against ωB97M-V": {"on_each_member's_sign": {"agree": 4, "disagree": 0}, "on_each_pair's_order": {"agree": 6, "disagree": 0}, "mean_difference": -4.15, "mean_absolute_difference_as_percent_of_the_mean_size": 1.1, "mean_absolute_difference_in_changes_between_members_as_percent_of_their_mean_size": 5.7}, "r²SCAN-D4 against ωB97M-V": {"on_each_member's_sign": {"agree": 4, "disagree": 0}, "on_each_pair's_order": {"agree": 6, "disagree": 0}, "mean_difference": -7.55, "mean_absolute_difference_as_percent_of_the_mean_size": 2.0, "mean_absolute_difference_in_changes_between_members_as_percent_of_their_mean_size": 4.3}, "ωB97M(2) against ωB97M-V": {"on_each_member's_sign": {"agree": 4, "disagree": 0}, "on_each_pair's_order": {"agree": 6, "disagree": 0}, "mean_difference": 6.0, "mean_absolute_difference_as_percent_of_the_mean_size": 1.6, "mean_absolute_difference_in_changes_between_members_as_percent_of_their_mean_size": 8.7}, "CCSD(T) against ωB97M-V": {"on_each_member's_sign": {"agree": 4, "disagree": 0}, "on_each_pair's_order": {"agree": 6, "disagree": 0}, "mean_difference": 4.6, "mean_absolute_difference_as_percent_of_the_mean_size": 1.2, "mean_absolute_difference_in_changes_between_members_as_percent_of_their_mean_size": 3.7}}}, {"quantity": "the length of the bond that breaks, in Å", "methods_and_checks": ["Relaxed in PBE0-D3(BJ), in the DFT code. On 33 measured gas-phase bond lengths, PBE0-D3(BJ) is off by a mean of 0.009 Å (0.5%), and passes the marks that were set beforehand."], "members": [{"member": "GeCl(OH)3", "PBE0-D3(BJ)": 2.144}, {"member": "GeCl2(OH)2", "PBE0-D3(BJ)": 2.129}, {"member": "GeCl3(OH)", "PBE0-D3(BJ)": 2.121}, {"member": "GeCl4", "PBE0-D3(BJ)": 2.113}]}]}